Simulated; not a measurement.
{"material": "an amorphous solid of 48.0% SiO₂, 52.0% PbO by moles", "nominal_atomic_percent": {"O": 59.68, "Pb": 20.97, "Si": 19.35}, "how_its_cells_were_made": "The learned potential PET-MAD-S 1.6 cooled 6 melts of about 100 atoms (starting temperature 3800 to 4300 K) at 83 to 96 K/ps, with its pressure corrected to DFT's, to 45% of their starting temperature, and then to 300 K in a few ps. VASP, in r²SCAN+rVV10 without spin, then relaxed each glass's atoms and volume at 0 K. Springs kept the hot anions from pairing. So fast a quench leaves more disorder than a real glass has, and the composition may really crystallise or unmix.", "cell": "Number 6 of 6. One cell's values scatter about the glass's.", "atoms_in_the_cell": {"O": 59, "Pb": 21, "Si": 19}, "structure": {"method": "A learned potential's quench, last relaxed in r²SCAN+rVV10 by our DFT code.", "cubic_cell_side_angstrom": 11.888, "positions_angstrom": {"O": [[1.04, 0.52, 5.36], [4.25, 3.65, 4.85], [10.11, 1.5, 7.59], [10.3, 6.23, 2.18], [6.45, 0.86, 2.28], [0.35, 8.33, 0.73], [9.13, 3.78, 1.98], [6.07, 8.52, 7.16], [2.42, 9.16, 8.55], [11.69, 5.98, 4.42], [11.49, 2.01, 9.9], [7.94, 10.48, 2.43], [0.63, 4.32, 2.53], [9.38, 4.85, 11.05], [11.76, 8.52, 8.17], [4.89, 5.37, 2.86], [3.24, 0.11, 8.13], [1.26, 10.39, 2.2], [5.69, 5.64, 11.28], [7.79, 6.03, 1.24], [11.63, 9.9, 10.64], [5.07, 0.35, 10.18], [1.12, 7.61, 10.28], [5.2, 1.83, 7.97], [11.87, 5.13, 11.42], [9.59, 0.67, 2.22], [9.81, 10.82, 4.21], [6.81, 7.73, 3.82], [0.99, 1.72, 2.65], [1.69, 2.99, 0.41], [8.38, 5.56, 3.78], [10.36, 10.43, 6.68], [10.9, 5.53, 9.0], [3.78, 7.49, 11.5], [8.04, 0.18, 8.67], [0.89, 3.59, 5.05], [6.49, 10.92, 0.26], [0.16, 11.74, 8.32], [1.69, 6.66, 7.76], [6.8, 3.07, 9.74], [3.21, 2.2, 9.75], [0.7, 2.39, 7.6], [8.68, 8.17, 8.13], [10.47, 7.4, 10.86], [0.02, 8.24, 3.22], [4.48, 6.63, 9.08], [3.17, 5.02, 10.85], [2.43, 5.49, 4.0], [7.9, 6.93, 6.03], [8.44, 0.27, 6.0], [8.03, 9.55, 5.86], [5.17, 10.52, 2.43], [10.52, 10.06, 1.81], [3.33, 0.53, 1.06], [3.11, 3.4, 2.54], [4.76, 6.29, 5.84], [9.61, 7.74, 4.24], [5.93, 4.38, 7.64], [7.65, 2.43, 7.25]], "Pb": [[5.86, 6.99, 1.57], [10.65, 6.76, 7.22], [1.88, 6.21, 0.55], [9.89, 10.07, 8.98], [1.18, 3.84, 9.49], [4.96, 8.28, 5.06], [1.02, 0.29, 0.87], [1.77, 11.11, 9.7], [2.5, 1.93, 6.34], [0.69, 10.43, 6.29], [8.17, 2.09, 3.26], [10.6, 3.15, 0.16], [11.45, 1.83, 4.52], [4.26, 10.53, 0.15], [7.4, 5.36, 9.88], [4.13, 0.6, 3.1], [4.0, 2.91, 11.72], [4.73, 8.87, 9.03], [6.22, 4.64, 5.38], [3.55, 5.29, 7.38], [7.24, 0.88, 10.7]], "Si": [[10.63, 5.78, 10.56], [9.47, 11.0, 2.62], [8.86, 5.37, 2.19], [0.93, 4.85, 4.08], [6.57, 11.16, 1.86], [11.54, 1.43, 8.38], [4.18, 1.09, 9.02], [1.59, 3.09, 2.01], [1.33, 7.93, 8.64], [11.77, 8.38, 11.06], [3.74, 4.54, 3.6], [10.87, 7.03, 3.47], [8.13, 7.05, 4.41], [4.29, 6.2, 10.66], [9.14, 10.71, 5.68], [6.38, 2.93, 8.17], [0.09, 9.33, 2.01], [7.66, 8.32, 6.91], [8.54, 1.08, 7.44]]}}, "density": {"method": "The volume that VASP's r²SCAN+rVV10 gave after the learned potential's quench.", "known_error": "It was 4% from the measured density (root mean square) in 45 oxide glasses and dense films.", "g_per_cm3": 5.76}, "thermal_conductivity": {"method": "Calculated by the harmonic theory of Allen and Feldman, in r²SCAN+rVV10 without spin, by our plane-wave PAW DFT code. That relaxed the cell's atoms again at its volume, to 0.003 eV/Å, and found its force constants by perturbation theory, at 500 eV and Γ. They were interpolated to 4×4×4 wavevectors, with the long-ranged forces of the Born charges. A mode's diffusivity sums its couplings to the others by the heat flux, and we gave that sum's delta function a Gaussian's standard deviation of 1.1 meV, which is four spacings of the lower half of the modes. The modes have Bose–Einstein statistics, and the structure is frozen at every temperature. Anharmonicity, the long free paths of sound waves, any electrons' heat and a film's interfaces are left out.", "known_error": "It usually reads low, and it failed its check on films. For about 55 bulk oxide glasses at room temperature, it gave a median 0.8 of the measured value, and 0.65 to 1.1 for eight in ten. About a quarter of those were measured as diffusivities, which we multiplied by our own heat capacities. For 19 oxide and nitride films the median was 0.8 too, but that range was 0.5 to 1.6, and it predicted the changes between one laboratory's films no better than assuming none. In–Zn and In–Ga–Zn oxides read 0.45 to 0.75, and no oxide of Hf or Zr could be checked. Other temperatures are nearly unchecked, and the cold values can be much lower still, as Si₃N₄'s was at 100 K.", "at_300_k_w_per_m_k": 0.372, "along_x_y_and_z_at_300_k_w_per_m_k": [0.411, 0.347, 0.358], "by_temperature_w_per_m_k": {"100 K": 0.223, "150 K": 0.281, "200 K": 0.321, "250 K": 0.35, "300 K": 0.372, "400 K": 0.401, "500 K": 0.418, "600 K": 0.43}}, "dielectric_response": {"method": "Perturbation theory in r²SCAN+rVV10 by our DFT code, on a shifted 2×2×2 mesh, with the ions' part from the harmonic modes at Γ. One soft mode can dominate that part in a cell.", "known_error": "These weren't themselves checked against measurements. In 356 oxide cells both constants were a median 2% above those of a method in VASP, whose static constant erred by about 25% against measured oxides. That one was 1.6 to 1.8 times too high for five of nine films with much La or Zr, and only 0.4 to 0.6 of the four highest measured constants, those of Nb₂O₅, SrTa₂O₆, LaLuO₃ and a bismuth borate.", "electronic_dielectric_constant": 3.5, "static_dielectric_constant": 12.8, "mean_born_charges_e": {"O": -2.02, "Pb": 2.79, "Si": 3.2}}, "run_times": ["r²SCAN+rVV10 relaxation, perturbation theory with a field and Allen–Feldman sums in our DFT code (99 atoms): 671 s on 16 vCPUs (AMD EPYC)."]}